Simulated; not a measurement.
{"formula": "HfGeO4", "space_group": "I4_1/a", "property": "point defect", "of": {"defect": "Sb on Ge's site"}, "method": {"name": "DD-RSH-CAM supercell at one k-point, with the atoms relaxed from where r²SCAN left them after a search in PBEsol, and corrected for its size, with r²SCAN's changes of energy in a larger supercell of 192 atoms", "program": "Our DFT code for the hybrid's energies, with VASP 6.6.1 for the search and the defect's orbitals, our DFT code for the band gap and the permittivities, and pydefect 0.10.1 for the correction", "known_error": "Seventeen donors' levels were 0.19 eV from measured ones on average, but the six deeper than 0.1 eV were 0.4 off and the worst 1.7; those tests had no larger supercell and no relaxation in the hybrid. Those checks against measurement, and any on this hybrid's levels in the notes, took its energies from VASP, and weren't repeated with our DFT code's, which are used here."}, "notes": ["Charges from +1 to −1 were calculated, in a supercell of 96 atoms whose images lie 9.7 Å apart. There, at one mean-value k-point, away from Γ, VASP relaxed nine defect structures with PBEsol, and then, with r²SCAN, the best at each charge that the defect held. A relaxation stops, often at its first step in the second functional, once it is predicted to gain under 4 meV more in the first or 8 meV in the second, and that gain is counted. One that runs out of steps may have up to 50 meV left. The size correction (after Kumagai and Oba) uses a static permittivity of 13.9 to 17.3 by axis.", "Only the nearest neighbours are listed, so longer bonds may be left out.", "The remaining notes are on the crystal's structure and ground state.", "The gap in r²SCAN is typically 20 to 30% too narrow, by our tests."], "structure": {"origin_choice": 2, "cell": {"a": 4.854, "c": 10.52}, "sites": [["Hf", "4a", 0, 0.25, 0.125], ["Ge", "4b", 0, 0.25, 0.625], ["O", "16f", 0.1725, 0.0183, 0.2933]], "relaxed_in": "r²SCAN", "starting_structure": "a measured one from the Crystallography Open Database"}, "values": {"host_band_gap_eV": 7.68, "stable_charges": [1, -1], "transition_levels": [{"charges": "+1/-1", "above_valence_band_eV": 5.18, "below_conduction_band_eV": 2.5}]}, "ground_state": {"method": "r²SCAN", "program": "our DFT code", "energy_above_hull_meV_per_atom": 0, "magnetic_order": "none"}, "notes_on_the_results": {"notes": ["VASP then relaxed the perfect cell and three of the defect's structures in DD-RSH-CAM, on the same lattice. The perfect cell's atoms moved by up to 0.03 Å, which gained 0.78 eV, and the defect's structures were given the same moves beforehand. The valence-band top is the perfect cell's highest level, moved by r²SCAN's step from its k-point to the true top. The gap of 7.68 eV is DD-RSH-CAM's by our DFT code on r²SCAN's structure, plus the 0.17 eV by which relaxing widened it at the cell's k-point. These values leave out spin–orbit coupling, which hardly changes the ground state's gap. DD-RSH-CAM's share of exact exchange falls from 100% at short range to 23% at long range, which is the inverse of the crystal's electronic permittivity, and is half way between at 0.3 Å. Where a band edge is made of d levels whose shell isn't full, DD-RSH-CAM's gap can be far too wide: by 1 to 3 eV in the monoxides from MnO to NiO (Liu et al., 2020, J. Phys.: Condens. Matter 32, 015502). In our tests it is 0.7 eV too wide in TiO₂, whose shell is empty, and in LiCoO₂, whose cobalt has no moment, it is 6.5 eV where HSE06 gives 4.2. Our DFT code then relaxed each of VASP's DD-RSH-CAM supercells further, with its own PAW files, starting from VASP's spins, and sought no other spin. The hybrid's structures, energies and forces, the potentials for its size corrections and the perfect cell's moves, gain and levels are all our DFT code's. VASP's runs give only the shapes and heights of the defect's orbitals, which decide whether a state counts, and the atoms' shares of the spin.", "With r²SCAN, VASP also relaxed the states that are stable or nearly so in a larger supercell, of 192 atoms whose images lie 13.7 Å apart, and corrected them likewise. That changed their energies by +0.03 eV at +1, −0.02 eV at 0 and −0.08 eV at −1. DD-RSH-CAM wasn't run in that cell, and its energies at those charges are given the same changes.", "As the Fermi level rises through the gap, the defect's charge goes from +1 to −1. (+1/−1) lies 5.18 eV above the valence-band top and 2.50 eV below the conduction-band bottom. It takes more than one electron at once (negative U), and there the charge 0 lies 0.12 eV higher.", "Counting from the valence-band top, the study from r²SCAN's energies, in HSE06's gap of 6.2 eV, has (+1/−1) at 4.15 eV. That puts (+1/−1) 2.06 eV below HSE06's conduction-band bottom. That study's figures are by VASP.", "At a charge of +1, it has 4 O at 1.87 Å, where Ge had 4 O at 1.74 Å. At a charge of −1, it has 4 O at 2.09 Å, where Ge had 4 O at 1.74 Å.", "The following capture's numbers are only for information, and aren't settled, since one of its two states isn't counted as stable. At a charge of −1 the defect can capture a hole from the valence-band top, which frees 5.06 eV. The atoms then move, by 1.7 amu^½ Å in mass-weighted distance, and give 1.23 eV to phonons, so the emission peaks at 3.83 eV. Of that relaxation, 0.32 eV is the correction for the cell's size, mostly for the ions' polarisation beyond it. The motion and its forces are only those within the cell. By the forces that set off that motion, the phonons' mean energy is 78 meV, and so the Huang–Rhys factor is 16. That makes the band 0.73 eV wide at half its height in the cold, and 0.77 eV at 300 K. The two states' parabolas cross 3.0 eV up, which is the classical barrier to capture without light. Any error in DD-RSH-CAM's gap passes into these energies. This capture is at the level (0/−1), 5.06 eV above the valence-band top and 2.62 eV below the conduction-band bottom. That isn't among the levels above, since the state at a charge of 0 misses being stable by 0.12 eV where it comes nearest. In that state, with one unpaired electron and 88% of the atoms' spin on one Sb and four O, it has 4 O at 1.98 Å, where Ge had 4 O at 1.74 Å."]}, "run_times": {"this_property": ["Our DFT code, r²SCAN DFPT permittivity and Born charges with their ground state (12 atoms, 75 k-points, further k-points of its own for the field's response): 9 s on 16 vCPUs (AMD EPYC).", "Our DFT code, RPA@r²SCAN dielectric matrix at one q-point with its ground state (12 atoms, 9 k-points, 1,113 empty bands, 150 eV screening cutoff): 14 s on 16 vCPUs (AMD EPYC).", "Our DFT code, DD-RSH-CAM single point (12 atoms, 4×4×4 k-mesh): 21 s on 16 vCPUs (AMD EPYC).", "Our DFT code, DD-RSH-CAM's screened stand-in single point with band energies (12 atoms, 4×4×4 k-mesh, bands at 2 k-points): 41 s on 16 vCPUs (AMD EPYC).", "Our DFT code, r²SCAN single point (12 atoms, 75 k-points): 5 s on 4 vCPUs (Intel Xeon 6975P-C).", "Our DFT code, HSE06 single point with band energies (12 atoms, 4×4×4 k-mesh, bands at 2 k-points): 31 s on 16 vCPUs (AMD EPYC).", "Our DFT code, r²SCAN single point with band energies (12 atoms, 147 k-points, bands at 4 k-points): 5 s on 4 vCPUs (Intel Xeon 6975P-C).", "Our DFT code, r²SCAN DFPT Γ-point phonons, permittivity and Born charges with their ground state (12 atoms, 75 k-points, further k-points of its own for the field's response): 48 s on 4 vCPUs (Intel Xeon 6975P-C).", "pydefect, finite-size charge corrections, 13 runs: 2 to 4 s each on 4 vCPUs, summing to 30 s.", "pydefect, finite-size charge corrections, 3 runs: 3 to 4 s each on 16 vCPUs (AMD EPYC), summing to 11 s.", "Our DFT code, DD-RSH-CAM single point of a supercell, 2 runs (96 atoms, 1 k-point): 2.7 min (spin-polarised) and 7.5 min on 16 vCPUs (Intel Xeon).", "Our DFT code, DD-RSH-CAM further relaxation of a supercell's atoms, 4 runs (96 atoms, 1 k-point, 3 steps): from 6.1 min to 13 min (spin-polarised) on 16 vCPUs (Intel Xeon), summing to 38 min.", "Its runs, timed or not, include those on the perfect crystal, and the semilocal search for the defect's structures."]}}